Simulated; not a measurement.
{"formula": "Ag2CdGeTe3Se", "space_group": "Cm", "property": "effective masses", "method": {"name": "r²SCAN+rVV10 without spin–orbit coupling or phonons, as the bare bands' conductivity masses, averaged over each edge's carriers at 300 K", "program": "The DFT code and BoltzTraP2 26.3.1"}, "notes": ["A carrier's mass is the harmonic mean over directions.", "The distance to the next band is the least at one k-point, among the states within 0.1 eV of the edge.", "A density-of-states mass gives the effective density of states at 300 K, and can lie under the conductivity mass where a band isn't parabolic.", "Spin–orbit coupling on its heavy atoms can change the masses markedly.", "Coordinates of k are in the reciprocal axes of the conventional cell.", "The remaining notes are on the crystal's structure and ground state.", "The ground state's two gaps alone don't show whether spin–orbit coupling has inverted the bands.", "r²SCAN+rVV10 puts Cu's and Ag's filled d levels too high, so such a compound's gap is typically 0.6 to 1.1 eV too narrow, and can close.", "With spin–orbit coupling a gap in r²SCAN+rVV10 is usually too narrow, unless the bands are inverted, so it needn't be nearer the real one than the gap without."], "caution": "Some of these results are doubtful; see the notes after them.", "structure": {"cell": {"a": 8.714, "b": 8.848, "c": 7.561, "beta": 124.39}, "sites": [["Ag", "4b", 0, 0.2339, 0], ["Cd", "2a", 0.5094, 0, 0.4776], ["Ge", "2a", 0.0196, 0, 0.4802], ["Te", "2a", 0.6554, 0, 0.2217], ["Te", "4b", 0.1229, 0.234, 0.7317], ["Se", "2a", 0.1312, 0, 0.2537]], "relaxed_in": "r²SCAN+rVV10", "starting_structure": "a calculated one from the Open Quantum Materials Database"}, "values": {"electron_mass_mₑ": 0.094, "electron_masses_by_direction_mₑ": {"normal to the bc plane": 0.082, "along b": 0.091, "along c": 0.11}, "electron_density_of_states_mass_mₑ": 0.084, "effective_density_of_conduction_states_at_300_K_per_cm3": 6.1e+17, "conduction_bottom_at": "Γ", "distance_to_the_next_conduction_band_eV": 1.55, "hole_mass_mₑ": 0.44, "hole_masses_by_direction_mₑ": {"at 16° from the normal to the bc plane": 0.2, "at 16° from c": 0.78, "along b": 1.8}, "hole_density_of_states_mass_mₑ": 0.96, "effective_density_of_valence_states_at_300_K_per_cm3": 2.3e+19, "valence_top_at": "near k = (0, 0.1, 0)", "distance_to_the_next_valence_band_eV": 0.01}, "ground_state": {"method": "r²SCAN+rVV10", "program": "dft", "energy_above_hull_meV_per_atom": 27, "magnetic_order": "none"}, "notes_on_the_results": {"notes": ["HSE06 puts the valence top at Γ, so the holes' masses may differ from these.", "The gap of these bands, 0.24 eV, is well under HSE06's with spin–orbit coupling, 0.47, so a light band's mass is probably too light."], "on_the_method": {"known_error": "These bands' gap is far from HSE06's, which our tests don't cover, and a light band's mass can then be off by a factor of two or more."}}, "run_times": {"this_property": ["r²SCAN+rVV10 single point with band energies, 5 runs (8 atoms, 100 k-points): from 10 s (bands at 72 k-points) to 35 s (bands at 261 k-points) on 16 vCPUs, summing to 1.9 min.", "r²SCAN+rVV10 single point with band energies, 2 runs (8 atoms, 100 k-points): 19 s (bands at 27 k-points) and 19 s (bands at 1 k-point) on 4 vCPUs (AMD EPYC).", "BoltzTraP2, band interpolation and Boltzmann transport (8 atoms, 4 bands, 611 irreducible k-points): 28 s on 4 vCPUs (AMD EPYC).", "Together these used 35 vCPU-minutes."]}}